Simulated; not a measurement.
{"formula": "KNaRuBr6", "space_group": "P312", "property": "refractive index and optical absorption", "method": {"name": "r²SCAN+rVV10 by independent particles, moved to HSE06's gap, without excitons, local fields, phonons or spin–orbit coupling", "program": "dft", "known_error": "We have no test on magnets, and in our tests on 54 other crystals with direct gaps over 1.2 eV, it missed the refractive index measured below the gap by 3% on average."}, "notes": ["The onsets share the error of HSE06's gap. In our one test on a magnet of a 4d or 5d metal HSE06's gap was about 2 eV wider than the measured one, and in 44 magnetic insulators of 3d metals it missed by 0.7 eV on average.", "The remaining notes are on the crystal's structure and ground state.", "Without a U, the gap in r²SCAN+rVV10 of a compound with moments on an open d shell can be several times too narrow.", "r²SCAN+rVV10 can choose the wrong magnetic order, or give one to a crystal that really has none."], "caution": "Some of these results are doubtful; see the notes after them.", "values": {"refractive_index_at_long_wavelengths": 2.02, "electronic_permittivity": 4.1, "refractive_index_at_589_nm": 2.32, "refractive_index_at_589_nm_by_polarisation": {"across c": 2.32, "along c": 2.3}, "birefringence_at_long_wavelengths": 0.028, "birefringence_at_589_nm": 0.091, "abbe_number": null, "onset_of_direct_absorption_at_1_per_μm_eV": 1.67, "onset_above_band_gap_eV": 0.07, "onset_of_direct_absorption_at_10_per_μm_eV": 2.48, "direct_absorption_at_589_nm_per_μm": 0.059, "efficiency_of_an_ideal_solar_cell_0.5_μm_thick_by_direct_absorption_percent": 20.4}, "structure": {"cell": {"a": 7.11, "c": 6.616}, "sites": [["K", "1a", 0, 0, 0], ["Na", "1d", "1/3", "2/3", 0.5], ["Ru", "1f", "2/3", "1/3", 0.5], ["Br", "6l", 0.3885, 0.0425, 0.7201]], "relaxed_in": "r²SCAN+rVV10", "starting_structure": "a calculated one from the Alexandria database"}, "ground_state": {"method": "r²SCAN+rVV10", "program": "dft", "energy_above_hull_meV_per_atom": 65, "magnetic_order": "antiferromagnetic"}, "notes_on_the_results": {"notes": ["Every transition is moved up by 1.22 eV, which makes the least direct gap 1.60 eV, as in HSE06. That is also its band gap.", "The transition across r²SCAN+rVV10's least direct gap is forbidden or nearly so: its Kane energy 2|p|²/m is under 0.01 eV. No transition at that point up to 3.0 eV higher has a mean Kane energy of 1 eV.", "Some polarisation reaches 1 per μm at 1.61 eV, and each has done so by 1.89 eV. But they don't all reach it at once until 2.43 eV. By axis, it is first reached at 1.64 eV across c and 1.85 eV along c.", "Up to 9 eV, the mean ε₂, smoothed by 0.1 eV, has peaks of 3.0 at 2.7 eV, 3.6 at 4.7 eV and 5.5 at 6.0 eV.", "Light of 589 nm lies above the direct gap, so the index there is the real part of a complex one, which we haven't tested and which can change fast with the wavelength. The mean index rises by 0.3181 from 656 to 486 nm, for an Abbe number of 4.2, which doesn't count, since the crystal absorbs at or near those wavelengths.", "Sunlight (AM1.5G) offers 25.6 mA/cm² above the band gap of 1.60 eV, of which a film 500 nm thick on a mirror, with no reflection at its front, absorbs 17.2. With only the radiative loss of a perfect absorber with that gap, a film's efficiency would be 20.4%. That is as uncertain as the absorption near the edge.", "The shift exceeds the gap that it corrects, so the strength of the absorption near the edge is uncertain. Where that absorption is strong, the index is uncertain too, even at long wavelengths. In a magnet one shift for all transitions is crude, and those within an ion's own shell, which colour many such crystals, are missing. Its magnetic order, with its orbitals, has less symmetry than the given structure, and so adds to any difference between polarisations. Domains, or warmth, would average that part out.", "The order of its spins splits polarisations that the given structure makes alike, so the spread of the onsets is unsure, and the birefringence may owe something to that order.", "The remaining notes are on the crystal's structure and ground state.", "In its magnetic order, a distortion strains the crystal by up to 0.5% and shifts atoms by up to 0.04 Å, which is averaged out in the structure that is given.", "The ground state leaves out spin–orbit coupling, which is strong on Ru, and can change or remove the moments, and with them the order and any gap."]}, "run_times": {"this_property": ["HSE06 single point with band energies (18 atoms, 18 k-points, bands at 6 k-points, spin-polarised): 1.9 min on 32 vCPUs (Intel Xeon).", "r²SCAN+rVV10 single point with independent-particle optics (18 atoms, 75 k-points, 186 bands, k·p interpolation between the k-points, spin-polarised): 2.7 min on 16 vCPUs (Intel Xeon).", "r²SCAN+rVV10 single point with independent-particle optics (18 atoms, 75 k-points, 1 k-point for the optics, 34 empty bands, spin-polarised): 96 s on 16 vCPUs (Intel Xeon).", "Together these used 2.2 vCPU-hours."]}}